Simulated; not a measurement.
{"formula": "Mg2Pd3Au3", "space_group": "Pmmm", "property": "optical response and colour of a metal", "method": {"name": "r²SCAN", "program": "dft", "known_error": "In our tests on 21 metals, its reflectance near 633 nm missed the measured one by 4 percentage points in the median, but by 19 to 28 in copper, TiN and AuAl₂, and in an earlier test by 38 in VN."}, "notes": ["The spectrum is that of independent particles, without local fields or spin–orbit coupling. The free electrons' damping isn't calculated, but taken as 0.1 eV. The transitions between bands are smeared by 0.1 eV, and their lifetimes, which would smooth peaks and dips, are left out.", "A reflectance is a flat surface's at normal incidence, and the colour is that of its mirror reflection in daylight. They and ε are means over polarisations. The film is free-standing and has that mean ε, and the sunlight is AM1.5G. The sphere is far smaller than the wavelength, and a value for a range is a mean over photon energy.", "r²SCAN puts the filled d bands of Au too high, so any transitions from them begin too low, in a true metal by some tenths of an eV.", "The lowest plasmon is taken as the first energy at which ε₁ rises through zero with an ε₂ under 2, or under 5 if that zero is sharp."], "values": {"unscreened_plasma_energy_of_free_electrons_eV": 5.35, "least_unscreened_plasma_energy_over_polarisations_eV": 4.82, "polarisation_of_plasmon_and_onset": "along a", "lowest_plasmon_eV": null, "interband_onset_eV": null, "reflectance_percent": {"450 nm": 58, "550 nm": 62, "633 nm": 65, "650 nm": 66}, "permittivity_at_633_nm": {"ε1": -10, "ε2": 21}, "interband_ε2": {"0.5 eV": 29, "0.75 eV": 28, "1 eV": 33, "1.25 eV": 33, "1.5 eV": 31, "2 eV": 20, "3 eV": 9.1, "5 eV": 4.8}, "plasmonic_quality_−ε1/ε2_at_633_nm": 0.49, "colour_CIELAB": {"L*": 83, "a*": 0, "b*": 4, "C*": 4}, "sunlight_absorbed_by_an_opaque_piece_percent": 36, "daylight_through_a_10_nm_film_percent": 24, "width_of_hyperbolic_range_eV": 0.0, "absorption_of_a_small_sphere_in_water_um2_per_um3": {"400 to 700 nm": 19, "700 to 1350 nm": 4.4}, "mean_interband_ε2_from_800_to_2500_nm": 30}, "structure": {"cell": {"a": 3.914, "b": 4.032, "c": 8.145}, "sites": [["Mg", "2q", 0, 0, 0.2408], ["Pd", "1b", 0.5, 0, 0], ["Pd", "2t", 0.5, 0.5, 0.2489], ["Au", "1d", 0.5, 0, 0.5], ["Au", "1e", 0, 0.5, 0], ["Au", "1g", 0, 0.5, 0.5]], "relaxed_in": "r²SCAN", "starting_structure": "a calculated one from the Alexandria database"}, "ground_state": {"method": "r²SCAN", "program": "dft", "energy_above_hull_meV_per_atom": 0, "magnetic_order": "none"}, "notes_on_the_results": {"notes": ["The free electrons' plasma energy is 5.35 eV (5.7 along a, 5.4 along b and 4.8 along c). The plasmon is given for light polarised along a, where the crystal conducts best. That polarisation's ε₁ first rises through zero at 7.51 eV, but with an ε₂ of 2.7 that is too damped to count as a plasmon. With such a loss a zero counts only if its width is under a fifth of its energy, and this one's width is more than that energy. That polarisation has no plasmon up to 24 eV.", "Up to 8 eV, the mean ε₂ of the transitions between bands has a local peak of 33 at 1.2 eV. For light polarised along a, the ε₂ of the transitions between bands is already over 1 at 0.3 eV, the lowest energy that is looked at, so no onset is given.", "The absorption of a small sphere of it in water has no strong, clear peak between 0.5 and 5 eV, but rises to 93 μm² per μm³ by 5 eV. The sphere's plasmon needs ε₁ near −3.5 and a small ε₂.", "From 6.01 eV to 7.73 eV, ε₁ is negative for one polarisation and positive for another, and that is the widest of several such stretches. But to count as hyperbolic it has to be larger in size than ε₂ in both, and no such range is 0.05 eV wide. Within that stretch it comes nearest at 6.64 eV, where ε is −0.41 + 3.1i along a, −0.29 + 3.7i along b and 0.19 + 4.0i along c."]}, "run_times": {"this_property": ["r²SCAN single point with independent-particle optics (8 atoms, 448 k-points, 224-point k-mesh for the optics, 120 bands, k·p interpolation between the k-points): 84 s on 4 vCPUs (AMD EPYC)."]}}